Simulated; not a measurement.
{"formula": "Sc6C2I11", "space_group": "P-1", "property": "electric field gradients and quadrupole couplings", "method": {"name": "r²SCAN+rVV10", "program": "dft", "known_error": "In our tests on 74 crystals, none a known magnet or with a U, 83 quadrupole couplings lay typically 10% from the measured ones, but small ones can be far off, and in four salts with nearly degenerate d orbitals Fe's Mössbauer splittings were mostly 1.6 to 3 times too large."}, "notes": ["The gradients are for atoms at rest. Vzz is the tensor's principal value of largest size. A coupling is the size of eQVzz/h, for the isotope's tabulated quadrupole moment Q (Stone, IAEA, INDC(NDS)-0833, 2021). A site's number counts its element's sites in the structure's order.", "Spin–orbit coupling is left out, which can move the gradients at and beside I. In our tests it moved some heavy elements' by next to nothing, and Bi's in Bi₂Se₃ by over half.", "The gradients are those of the magnetic state, whose order, uneven filling of the orbitals or slight distortion can give a site a gradient or an asymmetry that the structure's symmetry forbids. Where it makes a site's atoms differ, the largest is given. An NQR line leaves out the hyperfine field of that order, which would split it.", "The remaining notes are on the crystal's structure and ground state.", "r²SCAN+rVV10 can choose the wrong magnetic order, or give one to a crystal that really has none."], "caution": "Some of these results are doubtful; see the notes after them.", "structure": {"cell": {"a": 9.066, "b": 10.076, "c": 14.203, "alpha": 89.32, "beta": 104.41, "gamma": 110.5}, "sites": [["Sc", "2i", 0.0687, 0.2208, 0.234], ["Sc", "2i", 0.1138, 0.5239, 0.3799], ["Sc", "2i", 0.1215, 0.5779, 0.8582], ["Sc", "2i", 0.1316, 0.8458, 0.6073], ["Sc", "2i", 0.3282, 0.6525, 0.7038], ["Sc", "2i", 0.3595, 0.9479, 0.8487], ["C", "2i", 0.0661, 0.6525, 0.7017], ["C", "2i", 0.1863, 0.7706, 0.7622], ["I", "2i", 0.1193, 0.3725, 0.0645], ["I", "2i", 0.1199, 0.7012, 0.2264], ["I", "2i", 0.118, 0.0376, 0.8929], ["I", "2i", 0.1224, 0.049, 0.3961], ["I", "2i", 0.1284, 0.3737, 0.5638], ["I", "2i", 0.3613, 0.7845, 0.5214], ["I", "2i", 0.366, 0.4665, 0.8506], ["I", "2i", 0.3767, 0.4476, 0.3504], ["I", "2i", 0.3752, 0.1189, 0.684], ["I", "2i", 0.3719, 0.1264, 0.1912], ["I", "2i", 0.3788, 0.7888, 0.0228]], "relaxed_in": "r²SCAN+rVV10", "starting_structure": "a calculated one from the Materials Project"}, "values": {"sites": {"Sc1": {"Vzz_1e21_V_per_m2": 1.22, "asymmetry": 0.74, "isotope": "45Sc", "quadrupole_coupling_size_MHz": 6.52, "highest_NQR_line_MHz": 1.32}, "Sc2": {"Vzz_1e21_V_per_m2": -5.1, "asymmetry": 0.37, "isotope": "45Sc", "quadrupole_coupling_size_MHz": 27.1, "highest_NQR_line_MHz": 5.73}, "Sc3": {"Vzz_1e21_V_per_m2": 1.42, "asymmetry": 0.11, "isotope": "45Sc", "quadrupole_coupling_size_MHz": 7.57, "highest_NQR_line_MHz": 1.62}, "Sc4": {"Vzz_1e21_V_per_m2": 1.73, "asymmetry": 0.92, "isotope": "45Sc", "quadrupole_coupling_size_MHz": 9.21, "highest_NQR_line_MHz": 1.79}, "Sc5": {"Vzz_1e21_V_per_m2": 1.9, "asymmetry": 0.7, "isotope": "45Sc", "quadrupole_coupling_size_MHz": 10.1, "highest_NQR_line_MHz": 2.06}, "Sc6": {"Vzz_1e21_V_per_m2": -4.04, "asymmetry": 0.03, "isotope": "45Sc", "quadrupole_coupling_size_MHz": 21.5, "highest_NQR_line_MHz": 4.6}, "C1": {"Vzz_1e21_V_per_m2": -1.89, "asymmetry": 0.18}, "C2": {"Vzz_1e21_V_per_m2": -1.72, "asymmetry": 0.05}, "I1": {"Vzz_1e21_V_per_m2": -26.4, "asymmetry": 0.84, "Vzz_axis": "at 88° to its shortest bond (to Sc)", "isotope": "127I", "quadrupole_coupling_size_MHz": 440, "highest_NQR_line_MHz": 119}, "I2": {"Vzz_1e21_V_per_m2": -20.4, "asymmetry": 0.26, "Vzz_axis": "at 87° to its shortest bond (to Sc)", "isotope": "127I", "quadrupole_coupling_size_MHz": 339, "highest_NQR_line_MHz": 100}, "I3": {"Vzz_1e21_V_per_m2": -20.2, "asymmetry": 0.27, "Vzz_axis": "at 89° to its shortest bond (to Sc)", "isotope": "127I", "quadrupole_coupling_size_MHz": 337, "highest_NQR_line_MHz": 99.6}, "I4": {"Vzz_1e21_V_per_m2": -25.3, "asymmetry": 0.9, "Vzz_axis": "at 87° to its shortest bond (to Sc)", "isotope": "127I", "quadrupole_coupling_size_MHz": 421, "highest_NQR_line_MHz": 113}, "I5": {"Vzz_1e21_V_per_m2": 13.0, "asymmetry": 0.11, "Vzz_axis": "towards a neighbouring Sc", "isotope": "127I", "quadrupole_coupling_size_MHz": 217, "highest_NQR_line_MHz": 64.8}, "I6": {"Vzz_1e21_V_per_m2": 12.9, "asymmetry": 0.17, "Vzz_axis": "at 34° to its shortest bond (to Sc)", "isotope": "127I", "quadrupole_coupling_size_MHz": 215, "highest_NQR_line_MHz": 64.2}, "I7": {"Vzz_1e21_V_per_m2": -21.1, "asymmetry": 0.73, "Vzz_axis": "at 86° to its shortest bond (to Sc)", "isotope": "127I", "quadrupole_coupling_size_MHz": 351, "highest_NQR_line_MHz": 97.0}, "I8": {"Vzz_1e21_V_per_m2": -26.0, "asymmetry": 0.59, "Vzz_axis": "at 87° to its shortest bond (to Sc)", "isotope": "127I", "quadrupole_coupling_size_MHz": 432, "highest_NQR_line_MHz": 122}, "I9": {"Vzz_1e21_V_per_m2": -20.7, "asymmetry": 0.35, "Vzz_axis": "at 88° to its shortest bond (to Sc)", "isotope": "127I", "quadrupole_coupling_size_MHz": 345, "highest_NQR_line_MHz": 101}, "I10": {"Vzz_1e21_V_per_m2": -26.1, "asymmetry": 0.6, "Vzz_axis": "at 88° to its shortest bond (to Sc)", "isotope": "127I", "quadrupole_coupling_size_MHz": 434, "highest_NQR_line_MHz": 123}, "I11": {"Vzz_1e21_V_per_m2": -27.9, "asymmetry": 0.65, "Vzz_axis": "at 90° to its shortest bond (to Sc)", "isotope": "127I", "quadrupole_coupling_size_MHz": 464, "highest_NQR_line_MHz": 130}}}, "ground_state": {"method": "r²SCAN+rVV10", "program": "dft", "energy_above_hull_meV_per_atom": 0, "magnetic_order": "antiferromagnetic", "kind_of_order_is_decided_in_this_method": false}, "notes_on_the_results": {"notes": ["By Löwdin's projections, I1's p orbital along the axis of Vzz holds 1.88 electrons, and the two across it 1.73 each on average; I10's p orbital along the axis of Vzz holds 1.90 electrons, and the two across it 1.74 each on average; I11's p orbital along the axis of Vzz holds 1.91 electrons, and the two across it 1.74 each on average. These counts move charge from anions to cations, so they compare only between sites with like neighbours, and to about 0.03 electron. In our tests an imbalance of under 0.2 electron followed the gradient poorly.", "Where the asymmetry is near 1, Vzz's sign and axis say little.", "The remaining notes are on the crystal's structure and ground state.", "The magnetic order is undecided, since the lowest states are too close to rank with confidence.", "The gap depends on the order: in r²SCAN+rVV10 and on the same k-points, another state, with a net moment of 1.0 μB per formula unit, has a gap that is 0.18 eV narrower.", "Where a spin is spread over several atoms, as here, the gap in r²SCAN+rVV10 was typically about half of HSE06's in our tests."]}, "run_times": {"this_property": ["r²SCAN+rVV10 single point with electric field gradients (76 atoms, 24 k-points, spin-polarised): 4.7 min on 32 vCPUs (Intel Xeon).", "r²SCAN+rVV10 single point (76 atoms, 24 k-points, spin-polarised): 7.7 min on 32 vCPUs (Intel Xeon).", "Together these used 6.6 vCPU-hours."]}}